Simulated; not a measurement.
{"property": "adsorption energy", "adsorbate": "PH3", "adsorbate_name": "phosphine", "adsorbate_formula": "H3P", "surface": "graphite(0001)", "series": ["Adsorption of the hydrides of Si, P, S and Cl on graphite(0001), changing the element", "Adsorption of PH3 on layered materials, changing the material"], "definition": "The energy of the slab with one adsorbate, less those of the relaxed clean slab and the free adsorbate, so that a negative one means binding. It has no zero-point, thermal or spin–orbit term.", "method": "Plane-wave PAW DFT, with a dipole correction and Gaussian smearing of 0.2 eV, extrapolated to none. r²SCAN+rVV10 relaxed the slabs at a cutoff of 570 eV with a shifted 3×3 mesh. rev-vdW-DF2 and RPBE-D3 are self-consistent single points on those structures, at 510 eV. D3 is the dftd3 library's, with zero damping for RPBE. The free adsorbate is in a box, at Γ with 0.01 eV of smearing. The DFT code's cutoffs are the middle of a smooth edge, and its single points have its search for lower electronic states. The slab's runs have no spin.", "slab": "The slab was cut from the bulk crystal, with 3 sheets. The lowest 2 are held. Its cell has 150 C, and one adsorbate on one side, which is 0.77 per nm².", "search": "The learned potential PET-MAD with D3 and another learned potential proposed poses from 208 starts and 48 further moves. DFT took a few steps in 10 trials, and went on to relax 4. The search was for the whole molecule, and didn't look for its reactions, whose products may lie much lower. Starts were put in contact, so a barrier may lie between the gas and a structure here.", "known_errors": "Against 9 measured energies of hydrocarbons, N₂ and CO on graphite or graphene, r²SCAN+rVV10 passed our check. It missed them by 0.01 eV on average (3% of their mean), and changes between like cases by 0.02 eV (7%). The other methods' errors in the energies were 6% in rev-vdW-DF2 and 6% in RPBE-D3. None of those adsorbates had P, so this case counts as unchecked. In 76 adsorptions of molecules on silicon and, less often, its oxide and nitride, mostly weak ones, the mean differences from our values corrected to CCSD(T) were 8% (0.05 eV) for r²SCAN+rVV10, 10% for rev-vdW-DF2, 12% for ωB97M-V, 15% for RPBE-D3 and 17% for HSE06-D3. In 70 random cases, two searches that were at least as thorough as this one differed by over 0.05 eV in five (by up to 1.2 eV, or about 50%), and in a sixth only one of them found a minimum with the molecule whole. So a lower structure is missed in a few per cent or more. In 25 cases, 1.3 to 2 times the area moved the energy by 0.02 eV on average (1%), and 0.19 at most. In 27 cases on nine crystalline faces, a slab half as thick again moved it by 0.01 eV on average (1%) and 0.08 at most, but on rutile TiO₂(110) the thickness moved it by up to 0.3 eV (12%).", "adsorption_energy_eV": {"r²SCAN+rVV10": -0.2, "rev-vdW-DF2": -0.2, "RPBE-D3": -0.2}, "agreement": "The 3 functionals agree on the sign. They span 0.00 eV, or 0% of r²SCAN+rVV10's value.", "in_r²SCAN+rVV10": {"geometry": {"about": "A bond here is a distance within 0.4 Å of the sum of two covalent radii, or 0.3 Å with H.", "binding": "No atom of it is within bonding distance of the surface, and it has no ordinary hydrogen bond.", "pair_that_comes_nearest_to_a_bond_ang": {"adsorbate P to surface C": 3.38}, "height_of_its_lowest_P_over_the_outermost_C_ang": 3.36, "its_most_changed_bonds_free_and_adsorbed_ang": {"P–H": [[1.419, 1.42], [1.419, 1.42], [1.419, 1.42]]}, "largest_move_in_the_slab_but_for_H_ang": {"C": 0.16}, "shortest_distance_to_its_periodic_images_ang": 10.21}, "parts_of_the_energy_eV": {"straining_the_slab": 0.01, "straining_the_adsorbate": 0.0, "joining_the_two_in_those_shapes": -0.21}, "rVV10's_term_within_the_whole_eV": -0.15, "bader_charges_e": {"net_on_the_adsorbate's_atoms": 0.0}, "dipole_of_the_free_adsorbate_debye": 0.64, "work_function_clean_and_covered_eV": [4.29, 4.28], "vibrations": {"about": "Harmonic and unscaled. The slab is fixed. Modes against the surface are rough, and those under 100 cm⁻¹ aren't listed.", "free_per_cm": [2404, 2403, 2392, 1132, 1132, 1000], "adsorbed_per_cm": [2395, 2393, 2382, 1129, 1125, 996, 176, 160], "change_of_zero_point_energy_on_adsorption_eV": 0.03}, "structure": {"about": "In Å, from the slab's nearest atom, with z along the outward normal.", "cell_ang": [[12.274, 0.0, 0.0], [-6.137, 10.629, 0.0], [0.0, 0.0, 24.0]], "adsorbate": ["P 1.35 0.69 3.38", "H 0.10 1.18 2.91", "H 1.10 -0.62 2.89", "H 0.84 0.40 4.67"], "nearest_atoms_of_the_slab": ["C 0.00 0.00 0.00", "C 1.23 0.71 0.00", "C 0.00 -1.42 0.01", "C -1.23 0.71 0.01", "C 1.23 -2.13 0.01", "C 2.45 0.00 0.00", "C 1.23 2.13 0.00", "C 2.45 -1.42 0.01", "C -1.23 2.13 0.01", "C 0.00 2.83 0.01"]}}, "orbital_levels_from_the_vacuum_eV": {"about": "An empty level within 1.2 eV of the vacuum is left out.", "r²SCAN+rVV10": {"free_adsorbate": {"highest_filled": -6.95}}}, "runs_below": "They are those on the slab with its adsorbate, and any that ran out of memory. The references' had like inputs, and are left out with their warnings. The first steps were stopped after six on purpose, which the DFT code can call a failure.", "run_times": ["relaxations with a learned potential, and not DFT (154 atoms): 12 s on one shared H100.", "search for poses with the learned potential PET-MAD-S 1.6.0 and D3 (154 atoms): 1,414 s on 16 vCPUs (Intel Xeon).", "r²SCAN+rVV10 first steps from several poses in the DFT code, 3 runs (154 atoms): 1,073 to 3,459 s each on 8 vCPUs (Intel Xeon).", "r²SCAN+rVV10 relaxation, 4 runs (154 atoms): 91 to 395 s each on 8 vCPUs (AMD EPYC, Intel Xeon).", "r²SCAN+rVV10 forces at displaced structures, for vibrations, in the DFT code (154 atoms): 1,909 s on 8 vCPUs (AMD EPYC).", "r²SCAN+rVV10 single point, 4 runs (154 atoms): 117 to 227 s each on 8 vCPUs (AMD EPYC, Intel Xeon).", "rev-vdW-DF2 and RPBE single points (154 atoms): 123 s on 8 vCPUs (AMD EPYC)."]}